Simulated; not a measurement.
{"formula": "CaSnO3", "space_group": "Pnma", "property": "vacancy", "of": {"defect": "Ca vacancy", "charge": 0}, "method": {"name": "r²SCAN supercell, relaxed in a fixed cell", "program": "dft", "known_error": "In 25 pure metals the vacancy's energy was 0.3 eV from the measured one on average and up to 1.1 eV off, and five vacancies other than O's in compounds with a gap were 0.2 to 1.1 eV too low; no alloy or metallic compound was checked, and of magnetic compounds only two oxides, whose O vacancies were 0.3 and 0.9 eV too high."}, "notes": ["It is in a supercell of 80 atoms that repeats every 11.0 Å.", "In the compound the chemical potential of Ca is at most its element's, and wherever it is lower, the vacancy costs less by as much.", "Only the neutral defect was calculated, though in a crystal with a gap a charged one may cost less.", "The values leave out spin–orbit coupling.", "The remaining notes are on the crystal's structure and ground state.", "The gap in r²SCAN is typically 20 to 30% too narrow, by our tests."], "caution": "Some of these results are doubtful; see the notes after them.", "structure": {"cell": {"a": 5.684, "b": 7.894, "c": 5.513}, "sites": [["Ca", "4c", 0.0533, 0.25, 0.4859], ["Sn", "4a", 0, 0, 0], ["O", "4c", 0.4614, 0.25, 0.6036], ["O", "8d", 0.2013, 0.5543, 0.6979]], "relaxed_in": "r²SCAN", "starting_structure": "a measured one from the Crystallography Open Database"}, "values": {"formation_energy_with_its_atom_put_in_its_element_eV": 10.4, "the_same_with_no_atom_moved_eV": 11.25, "element_as": "fcc Ca (space group Fm-3m)", "change_of_net_moment_muB": 2.0}, "ground_state": {"method": "r²SCAN", "program": "dft", "energy_above_hull_meV_per_atom": 0, "magnetic_order": "none"}, "notes_on_the_results": {"notes": ["Relaxing moves the nearest atoms: 6 O by 0.08 to 0.22 Å outwards.", "The crystal's gap in r²SCAN is 3.25 eV, and the vacancy leaves 2.0 empty states in it, about 0.4 eV above the valence band.", "Many real oxides, nitrides and halides trap a hole on one or two anions beside a cation's vacancy, and a functional without exact exchange tends to spread it. So such a vacancy's empty levels may lie much deeper in the gap, and nothing here shows that it is a shallow acceptor.", "A learned potential (PET-OMat) gave DFT its first guess, and found no other low minimum by pushing the atoms around this vacancy. Four further starting structures for DFT had a new bond between two of the vacancy's anions. Those gave no clearly lower form. Also relaxed: the same site from a starting structure with bonded anions, 0.69 eV higher (its largest move is O's 1.35 Å, its shortest new contact is O–O at 1.53 Å and its highest filled level lies about 0.4 eV above the valence band); the same site from a starting structure with bonded anions, 1.02 eV higher (its largest move is O's 1.13 Å, its shortest new contact is O–O at 1.53 Å and its highest filled level lies about 0.3 eV above the valence band); the same site from a starting structure with bonded anions, 1.19 eV higher (its largest move is O's 1.39 Å and its shortest new contact is O–O at 1.54 Å); the same site from a starting structure with bonded anions, 1.21 eV higher."]}, "run_times": {"this_property": ["The learned potential PET-OMat, relaxations of a supercell with a vacancy (79 atoms, 1 defect position): 55 s on 16 vCPUs (AMD EPYC).", "r²SCAN relaxation in a fixed cell, 7 runs (8 k-points): from 33 s (80 atoms, 5 steps) to 1.8 min (79 atoms, spin-polarised, 10 steps) on 16 vCPUs (AMD EPYC), summing to 6.7 min.", "r²SCAN single point, 14 runs (79 atoms, spin-polarised): from 30 s (8 k-points) to 67 s (16 k-points) on 16 vCPUs (AMD EPYC), summing to 12 min.", "r²SCAN single point, 2 runs (20 atoms): 11 s (32 k-points) and 16 s (64 k-points) on 4 vCPUs (AMD EPYC).", "Together these used 5.2 vCPU-hours.", "Its runs, timed or not, include those on the perfect crystal, but not any shared ones behind its element's energy."]}}